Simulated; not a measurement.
{"formula": "Ac2NpO5", "space_group": "C2/c", "property": "relaxed structure and formation energy", "method": {"name": "r²SCAN+U (U = 1 eV on Np)", "program": "dft", "known_error": "On 18 oxides and halides of Np and Pu in our tests, each left out of the fit of its elements' energies, it missed measured formation enthalpies by 0.04 eV per atom on average, but, partly against estimated enthalpies, it put some halides 0.05 to 0.27 too low."}, "notes": ["A learned potential took the relaxation's first steps, and DFT finished it. No distortion of lower symmetry was looked for, except any that an order of spins or orbitals brings, so the crystal may be unstable against one.", "The values with spin–orbit coupling rest on a further run, with no atom moved and the spins started along c. All the others leave it out.", "The hull is built from a list of measured and predicted phases of these elements, in the same method. Most of those were relaxed by a learned potential and then loosely by DFT, which in a few left the potential's cell as it was.", "The energies of the metals with a U, and of O₂, F₂ and Cl₂, each have a shift that is fitted to measured formation enthalpies.", "A label such as O1 counts that element's sites, in the structure's order.", "The formation energy is relative to fcc Ac, Np's fitted energy and O₂'s fitted energy.", "Our list of phases has no other structure of this formula, so none was compared.", "The moments on neptunium are the spins alone, without the orbital moment, which opposes the spin and is usually as large or larger. The real moments on neptunium, and their order, may be quite different, or they may vanish.", "Actinium and neptunium have no stable isotopes, so this crystal is radioactive.", "The formation energy isn't corrected for spin–orbit coupling.", "In our tests on NpO₂ and PuO₂, the gap in r²SCAN+U was 0.9 to 1.4 eV too narrow (against the measured gaps in McCleskey et al., J. Appl. Phys. 113, 013515, 2013).", "With spin–orbit coupling a gap in r²SCAN+U is usually too narrow, so it needn't be nearer the real one than the gap without.", "r²SCAN+U can choose the wrong magnetic order, or give one to a crystal that really has none."], "caution": "Some of these results are doubtful; see the notes after them.", "structure": {"cell": {"a": 12.472, "b": 5.895, "c": 8.261, "beta": 110.19}, "sites": [["Ac", "8f", 0.1719, 0.4726, 0.333], ["Np", "4a", 0, 0, 0], ["O", "4e", 0, 0.1672, 0.25], ["O", "8f", 0.14, 0.2416, 0.0354], ["O", "8f", 0.1532, 0.2473, 0.6029]], "relaxed_in": "r²SCAN+U (U = 1 eV on Np)", "before_relaxation": {"source": "a calculated one from the Alexandria database", "space_group": "C2/c", "cell": {"a": 12.451, "b": 5.888, "c": 8.267, "beta": 110.04}, "sites": [["Ac", "8f", 0.1709, 0.4717, 0.3326], ["Np", "4a", 0, 0, 0], ["O", "4e", 0, 0.1642, 0.25], ["O", "8f", 0.1387, 0.2381, 0.0359], ["O", "8f", 0.1539, 0.2489, 0.6017]]}}, "values": {"formation_energy_eV_per_atom": -3.671, "energy_above_hull_meV_per_atom": 38, "band_gap_eV": 1.41, "gap_is_direct": true, "least_direct_gap_eV": 1.41, "density_g_per_cm3": 8.99, "volume_Å3_per_atom": 17.81, "magnetic_order": "ferromagnetic", "kind_of_order_is_decided_in_this_method": false, "net_moment_μB_per_formula_unit": 3.0, "band_gap_with_spin_orbit_eV": 1.25, "dimensions_of_bonding": 3, "is_polar": false, "nearest_neighbours_Å": {"Np–O": 2.19, "Ac–O": 2.43}, "neighbours": {"Ac": "7 O at 2.43 to 2.73 Å, 6 Ac at 3.82 to 4.14 Å and 3 Np (1 at 3.84, 1 at 3.98 and 1 at 4.04 Å)", "Np": "6 O (2 at 2.19, 2 at 2.29 and 2 at 2.32 Å) [NpO₆ octahedron, angles 79 to 101°]", "O1": "2 Np at 2.29 Å (129° apart) and 2 Ac at 2.70 Å", "O2": "1 Np at 2.19 Å and 3 Ac (1 at 2.50, 1 at 2.72 and 1 at 2.73 Å)", "O3": "1 Np at 2.32 Å and 3 Ac (1 at 2.43, 1 at 2.47 and 1 at 2.67 Å)"}, "lowest_mixture_of_other_formulas": [{"formula": "Ac2Np2O7", "space_group": "Fd-3m", "share_of_atoms": 0.688, "formation_energy_eV_per_atom": -3.719, "structure_is_from": "Alexandria"}, {"formula": "Ac2O3", "space_group": "P-3m1", "share_of_atoms": 0.312, "formation_energy_eV_per_atom": -3.688, "structure_is_from": "the Materials Project"}], "energy_above_that_mixture_meV_per_atom": 38}, "notes_on_the_results": {"notes": ["Through its 7 O, Ac shares edges with 6 Ac and 3 Np, and corners with 1 Ac and 2 Np. Through its 6 O, Np shares edges with 6 Ac, and corners with 4 Ac and 2 Np (Np–O–Np 129°).", "The magnetic order is undecided, since the lowest states are too close to rank with confidence.", "The gap depends on the order: in r²SCAN+U and on the same k-points, another state, with opposed spins and no net moment, has a gap that is 0.07 eV wider.", "Occupations of the f shells' natural orbitals, out of 1 for each spin, with U = 1 eV on Np: Np, majority 1.00, 0.99 × 2, 0.18, 0.13, 0.11, 0.00 and minority 0.14, 0.09, 0.08, 0.04, 0.03, 0.02, 0.00. These 5f orbitals are found without spin–orbit coupling, which would mix them, so the real states are combinations of them.", "The electrons with a U may settle in several states, and this is the lowest that a search found in this cell.", "The band gap is direct, at Γ. Both edges of the gap belong to the majority spin. The valence bands are as high at a point near k = (1, 0.37, 0), to within 0.01 eV. Here k is in the reciprocal axes of the conventional cell."]}, "run_times": {"relaxation_and_ground_state": ["The learned potential PET-OMat, first guess at the structure, which DFT may not use (16 atoms): 13 s on 4 vCPUs (AMD EPYC).", "r²SCAN+U single point, 8 runs (16 atoms): from 21 s (30 k-points, spin-polarised, light settings) to 4.1 min (36 k-points, spin-polarised) on 4 vCPUs, summing to 11 min.", "r²SCAN+U single point, 10 runs (spin-polarised): from 26 s (32 atoms, 15 k-points, light settings) to 9.6 min (32 atoms, 120 k-points) on 16 vCPUs (Intel Xeon), summing to 25 min.", "r²SCAN+U search for the lowest filling of the orbitals, 2 runs (16 atoms, 12 k-points, spin-polarised, light settings): 51 to 76 s each on 4 vCPUs (Intel Xeon).", "r²SCAN+U relaxation (16 atoms, 36 k-points, spin-polarised, 9 steps): 5.1 min on 16 vCPUs (Intel Xeon).", "r²SCAN+U single point with band energies, 3 runs (16 atoms, spin-polarised): from 29 s (30 k-points, bands at 13 k-points) to 4.7 min (240 k-points, bands at 86 k-points) on 16 vCPUs (Intel Xeon), summing to 6.4 min.", "r²SCAN+U+SOC single point with band energies, 2 runs (16 atoms, 30 k-points): 5.9 min (with a search for the band edges over many further k-points) and 8.5 min (bands at 13 k-points) on 16 vCPUs.", "Together these used 14 vCPU-hours."]}}